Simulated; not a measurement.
{"formula": "K3PaSn2O6", "space_group": "P-3m1", "property": "orbital make-up of the electronic states", "method": {"name": "r²SCAN, with Löwdin's projections of the states", "program": "our DFT code", "known_error": "In our tests on 61 crystals, our DFT code and VASP agreed within 0.05 eV on a centre and 1 point on a share nine times in ten, but another choice of orbitals often changes a share by 10 to 60% of itself, and typically moves a centre by 0.1 eV, or by 0.3 for an early metal's d and 0.7 for a metal's p."}, "notes": ["Our DFT code projects the states on free atoms' orbitals, made orthogonal by Löwdin's method, and our own script averages over energy, so counts and shares are approximate.", "A shell's centre is the mean energy of the middle 80% of its filled states, over all its element's atoms, and its marks are the means around their 10% and 90% points. Its count includes its share of the bonds, so a formally empty shell has one too.", "What a shell has below the lowest energy that is counted, as in the 2s bands of N, O and F, is left out, so its count can be short.", "Energies are from the valence-band top, and states are counted down to −12 eV, or −17 for K 3p and Sn 5s. A shell may have gaps between its marks, so its centre is a mean and needn't be a level. Weight in a distant band can pull a mark far out, and the centre too.", "In reality the 5f states of Pa are much changed by spin–orbit coupling and by correlation, which are left out, so their figures are only a rough guide.", "The shares of the highest filled and the lowest empty state are means over any states that are degenerate with them. Those within 0.3 eV can differ, since a flatter band nearby can outweigh that state.", "The rest of the states lies in shells that aren't named, such as most elements' outer s, or in no orbital, as between the atoms. Most metals' empty p shells aren't projected on, so their neighbours' counts and shares take in part of that weight.", "The d shell of Pa is wide enough to take in part of the neighbours' states, so its weight in the filled states can be too high.", "These states are calculated without spin–orbit coupling, which would split Sn 5p.", "The remaining notes are on the crystal's structure and ground state.", "Few compounds of Pa have been made, so a missing competing phase is likelier than usual.", "Where empty 5f levels set the gap, that in r²SCAN can be far narrower than a hybrid functional's, and we haven't tested it against measurement."], "structure": {"cell": {"a": 6.061, "c": 7.185}, "sites": [["K", "1a", 0, 0, 0], ["K", "2d", "1/3", "2/3", 0.3545], ["Pa", "1b", 0, 0, 0.5], ["Sn", "2d", "1/3", "2/3", 0.8302], ["O", "6i", 0.1681, 0.8319, 0.6773]], "relaxed_in": "r²SCAN", "starting_structure": "a calculated one from the Alexandria database"}, "values": {"filled_shells": {"K 3p": {"electrons_per_atom": 6.0, "centre_eV": -12.99, "lower_mark_eV": -13.3, "upper_mark_eV": -12.8}, "Pa 6d": {"electrons_per_atom": 1.7, "centre_eV": -3.43, "lower_mark_eV": -4.8, "upper_mark_eV": -2.2}, "Pa 5f": {"electrons_per_atom": 1.5, "centre_eV": -2.47, "lower_mark_eV": -3.7, "upper_mark_eV": -1.0}, "Sn 5s": {"electrons_per_atom": 1.4, "centre_eV": -4.58, "lower_mark_eV": -7.6, "upper_mark_eV": -0.3}, "Sn 5p": {"electrons_per_atom": 1.4, "centre_eV": -2.49, "lower_mark_eV": -4.2, "upper_mark_eV": -0.3}, "O 2p": {"electrons_per_atom": 4.9, "centre_eV": -2.58, "lower_mark_eV": -4.7, "upper_mark_eV": -1.3}}, "shares_within_0.3_eV_of_the_valence_band_top_percent": {"O 2p": 36, "Sn 5s": 26, "Sn 5p": 25, "Pa 5f": 5, "Pa 6d": 1, "the rest": 6}, "shares_within_0.3_eV_of_the_conduction_band_bottom_percent": {"Pa 5f": 76, "Sn 5p": 14, "O 2p": 2, "the rest": 7}, "shares_of_the_highest_filled_state_percent": {"Sn 5s": 34, "Sn 5p": 29, "O 2p": 22, "Pa 5f": 14, "the rest": 2}, "shares_of_the_lowest_empty_state_percent": {"Sn 5p": 45, "Pa 5f": 24, "O 2p": 7, "the rest": 25}}, "ground_state": {"method": "r²SCAN", "program": "our DFT code", "energy_above_hull_meV_per_atom": 0, "magnetic_order": "none"}, "notes_on_the_results": {"notes": ["The highest energy at which K 3p holds most of the states is −12.80 eV, and the next band begins 5.75 eV above that."]}, "run_times": {"this_property": ["Our DFT code, r²SCAN single point with density of states (12 atoms, 100 k-points, 968-point k-mesh for the density of states): 23 s on 16 vCPUs (Intel Xeon)."]}}